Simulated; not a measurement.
{"series": "Capture at the levels of Rh_Ti in tetragonal SrTiO₃", "what_changes": "the charge", "about": "These values are gathered from the members' own records, and the series may have further members that aren't given here. A pair of members is compared in the methods that have both. The methods disagree on it if two put it in opposite orders, each by more than any stated margin, and it's otherwise too close to tell if one is within that margin. Signs are counted likewise. A percentage is null where the mean size is within the margin. Agreement between methods doesn't show that they're right.", "quantities": [{"quantity": "the level above the valence band, in eV", "methods_and_checks": ["DFT, in supercells of 120 to 224 sites, with the screened hybrid HSE06, r²SCAN with 1/ε∞ of exact exchange (DD-r²SCAN), the middle-range hybrid HISS and plain r²SCAN. Each has its own band edges and its own curves, along the line between the two charges' minima. A small v is a vacancy. HSE06's levels passed their lab check, missing 55 measured ones, mostly in Si, Ge and GaN, by 0.13 eV on average (10% of the gap), while HISS's and r²SCAN's failed it. HSE06's differences within a host missed by 0.14 eV, nearly their own mean size, its only three in oxides were about 0.4 eV too shallow, and no gate oxide or silicon nitride was checked."], "members": [{"member": "(+2/+1)", "note": "Its own record has further notes.", "HSE06": 0.51, "DD-r²SCAN": 0.74, "HISS": 0.56, "r²SCAN": 0.3}, {"member": "(+1/0)", "note": "Its own record has further notes.", "HSE06": 0.95, "DD-r²SCAN": 1.16, "HISS": 1.11, "r²SCAN": 0.59}, {"member": "(0/-1)", "note": "Its own record has further notes.", "DD-r²SCAN": 1.49, "HISS": 1.57, "r²SCAN": 0.81}]}, {"quantity": "the mean of the two charges' relaxation energies, in eV", "methods_and_checks": ["DFT, in supercells of 120 to 224 sites, with the screened hybrid HSE06, r²SCAN with 1/ε∞ of exact exchange (DD-r²SCAN), the middle-range hybrid HISS and plain r²SCAN. Each has its own band edges and its own curves, along the line between the two charges' minima. A small v is a vacancy. These missed their lab check: 20 in HSE06, mostly in GaN, were too large by 0.17 eV on average (53% of their mean), as an offset and not a factor, though changes within a host were good to 28%."], "members": [{"member": "(+2/+1)", "note": "Its own record has further notes. r²SCAN's rests on an extended curve.", "HSE06": 0.79, "DD-r²SCAN": 0.79, "HISS": 0.86}, {"member": "(+1/0)", "note": "Its own record has further notes.", "HSE06": 0.86, "DD-r²SCAN": 0.87, "HISS": 0.97, "r²SCAN": 0.71}, {"member": "(0/-1)", "note": "Its own record has further notes.", "HSE06": 0.84, "DD-r²SCAN": 0.84, "HISS": 0.94, "r²SCAN": 0.69}]}, {"quantity": "the classical barrier to capturing an electron, in eV, where the level is in the gap and the curves give one under 2.5", "methods_and_checks": ["DFT, in supercells of 120 to 224 sites, with the screened hybrid HSE06, r²SCAN with 1/ε∞ of exact exchange (DD-r²SCAN), the middle-range hybrid HISS and plain r²SCAN. Each has its own band edges and its own curves, along the line between the two charges' minima. A small v is a vacancy. These missed their lab check: half of 16 in HSE06 were 0.12 to 2.3 eV where the measured activation energy is under 0.09, so a high one doesn't show that the real capture is slow."], "members": [{"member": "(+2/+1)", "note": "Its own record has further notes. HSE06's, DD-r²SCAN's, HISS's and r²SCAN's rest on an extended curve."}, {"member": "(+1/0)", "note": "Its own record has further notes. HSE06's, DD-r²SCAN's, HISS's and r²SCAN's rest on an extended curve."}, {"member": "(0/-1)", "note": "Its own record has further notes."}]}, {"quantity": "the classical barrier to capturing a hole, in eV, where the level is in the gap and the curves give one under 2.5", "methods_and_checks": ["DFT, in supercells of 120 to 224 sites, with the screened hybrid HSE06, r²SCAN with 1/ε∞ of exact exchange (DD-r²SCAN), the middle-range hybrid HISS and plain r²SCAN. Each has its own band edges and its own curves, along the line between the two charges' minima. A small v is a vacancy. These missed their lab check: half of 16 in HSE06 were 0.12 to 2.3 eV where the measured activation energy is under 0.09, so a high one doesn't show that the real capture is slow."], "members": [{"member": "(+2/+1)", "note": "Its own record has further notes.", "HSE06": 0.02, "DD-r²SCAN": 0.0, "HISS": 0.02, "r²SCAN": 0.05}, {"member": "(+1/0)", "note": "Its own record has further notes. HSE06's, DD-r²SCAN's, HISS's and r²SCAN's rest on an extended curve.", "HSE06": 0.0, "DD-r²SCAN": 0.03, "HISS": 0.01, "r²SCAN": 0.0}, {"member": "(0/-1)", "note": "Its own record has further notes. HSE06's, DD-r²SCAN's, HISS's and r²SCAN's rest on an extended curve.", "HSE06": 0.06, "r²SCAN": 0.0}]}]}